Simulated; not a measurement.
{"material": "amorphous Si₀.₆Zr₀.₄O₂ on Si", "family": "amorphous insulators on silicon, germanium and other cubic channels", "design": {"channel": "Si", "host": "Si", "guest": "Zr", "share": 0.4, "nitrogen": 0}, "what": "one periodic stack of amorphous Si₀.₆Zr₀.₄O₂ and Si(001), with two interfaces", "formula": "Zr16O96Si112", "method": "A stack is periodic, with two abrupt interfaces on Si(001), and has no native oxide, interlayer, hydrogen or fixed charge. The insulator has just enough extra anions to take the electrons of the faces' cut bonds. The insulator was melted and quenched between the faces by the learned potential PET-MAD, with every mass set to 25 u, under restraints that keep the channel whole, its back bonds free of anions, the anions apart and the film unpolarised. Then r²SCAN relaxed it for up to about eight steps at one k-point, with the channel's inner planes held, and lined up the two sides by the potentials at their atoms. The insulator's edges are medians over 6 cells of the glass alone, which PET-MAD quenched and r²SCAN relaxed. They are from PBE0 with 1/ε∞ of exact exchange, in one snapshot of PET-MAD's zero-point and 300 K vibrations. The channel's edges are HSE06's at r²SCAN's lattice, with the valence edge raised as spin–orbit coupling raises r²SCAN's. The code is our DFT code, but for the channel's lattice and spin–orbit shift and the glass's ε∞, which are VASP's.", "check_against_measurements": {"summary": "This method failed its check, against internal photoemission from one group on 12 channels and photoemission from seven groups on silicon. Between channels, a change in the insulator's conduction edge over the channel's valence edge was 0.68 eV off (root mean square), where 0.5 was allowed and predicting no change gives 0.70. A change of insulator was 0.69 eV off for electrons, against 0.64, and 0.87 for holes, against 0.92. Without silica, both were about twice as far off as predicting no change. Against internal photoemission, the conduction edges of insulators other than silica lay 0.5 eV too low on silicon, on average, and 0.5 eV too high on germanium. Barriers for holes were 0.7 eV too high on average, and Al₂O₃'s and HfO₂'s on silicon 0.9 to 2.3 eV too high. Nine of the alloy channels weren't compared, SiGe among them. The channel's gap, which the barrier for electrons subtracts, is unchecked, as are the density, the permittivity and the bonds.", "properties": {}}, "caveats": ["The potential feels no long-range field, and it sets where the ions near the interface end up, and so the interface's dipole. Melting eight pairs again in r²SCAN moved their mean barriers by up to 0.7 eV, and the standard errors leave that out.", "A stack has a gap if r²SCAN gives it over 0.3 eV at its one k-point. The others are averaged in, and the mean is unsound if they are the majority.", "By our own rule, a cell is partly crystallised if its cations' strongest Bragg peak is over half a perfect crystal's. Glassy ones have 0.15 to 0.4 of it, and some lie between.", "The hybrid's gaps of these glasses can miss those of real films by about 2 eV either way. Silica's is 9.9 eV against a measured 8.9 (Afanas'ev and Stesmans, 2000)."], "against_photoemission": "This very pair wasn't compared. In the check's Si₀.₆Hf₀.₄O₂ on Si, the insulator's conduction edge over the channel's valence edge is 0.28 eV above one group's measured value, and the barrier for holes is 1.22 eV above one group's measured value. In the check's SiO₂ on Si, the insulator's conduction edge over the channel's valence edge is 0.11 eV below the median of 3 series of measurements (whose values span 0.2 eV), and the barrier for holes is 1.13 eV above the median of 5 series of measurements (whose values span 0.5 eV). This design may miss by another amount.", "this_stack": {"electron_barrier_ev": 1.839, "hole_barrier_ev": 4.799, "r2scan_gap_at_one_k_point_ev": 1.285}, "mean_of_all_stacks": {"electron_barrier_ev": 2.07, "hole_barrier_ev": 4.562, "percent_with_a_gap": 100.0}, "partly_crystallised": false, "strongest_bragg_peak_of_the_cations": 0.187, "mean_atom_of_the_channel_faces": {"bonds_to_insulator_anions": 2.0, "bonds_to_insulator_cations": 0.0, "bonds_along_the_face": 0.0, "share_with_under_four_bonds": 0.0}, "largest_force_left_ev_angstrom": 0.109, "quench_ps": 13.8, "structure_from_learned_potential": {"lattice_angstrom": [[10.88, 0.0, 0.0], [0.0, 10.88, 0.0], [0.0, 0.0, 32.2]], "sites_fractional": [["Si", 0.0141, 0.0156, 0.4156], ["Si", 0.2251, 0.2202, 0.4222], ["Si", 0.0357, 0.5294, 0.424], ["Si", 0.2439, 0.7385, 0.4248], ["Si", 0.5313, 0.027, 0.4242], ["Si", 0.7354, 0.2317, 0.4185], ["Si", 0.5131, 0.5132, 0.4169], ["Si", 0.7282, 0.7109, 0.4344], ["Si", 0.1288, 0.3759, 0.382], ["Si", 0.3777, 0.1211, 0.3816], ["Si", 0.1328, 0.8733, 0.3797], ["Si", 0.3745, 0.6298, 0.3789], ["Si", 0.6242, 0.3709, 0.3777], ["Si", 0.8711, 0.1224, 0.3762], ["Si", 0.6347, 0.8709, 0.3872], ["Si", 0.8776, 0.6261, 0.3859], ["Si", 0.0005, 0.254, 0.3382], ["Si", 0.254, 0.9995, 0.3377], ["Si", 0.9984, 0.7499, 0.3398], ["Si", 0.2508, 0.4999, 0.3381], ["Si", 0.4961, 0.2482, 0.3375], ["Si", 0.747, 0.9922, 0.3381], ["Si", 0.5048, 0.7561, 0.3398], ["Si", 0.7546, 0.5017, 0.3395], ["Si", 0.125, 0.125, 0.2956], ["Si", 0.375, 0.375, 0.2956], ["Si", 0.125, 0.625, 0.2956], ["Si", 0.375, 0.875, 0.2956], ["Si", 0.625, 0.125, 0.2956], ["Si", 0.875, 0.375, 0.2956], ["Si", 0.625, 0.625, 0.2956], ["Si", 0.875, 0.875, 0.2956], ["Si", 0.0, 0.0, 0.2534], ["Si", 0.25, 0.25, 0.2534], ["Si", 0.0, 0.5, 0.2534], ["Si", 0.25, 0.75, 0.2534], ["Si", 0.5, 0.0, 0.2534], ["Si", 0.75, 0.25, 0.2534], ["Si", 0.5, 0.5, 0.2534], ["Si", 0.75, 0.75, 0.2534], ["Si", 0.125, 0.375, 0.2112], ["Si", 0.375, 0.125, 0.2112], ["Si", 0.125, 0.875, 0.2112], ["Si", 0.375, 0.625, 0.2112], ["Si", 0.625, 0.375, 0.2112], ["Si", 0.875, 0.125, 0.2112], ["Si", 0.625, 0.875, 0.2112], ["Si", 0.875, 0.625, 0.2112], ["Si", 0.0, 0.25, 0.1689], ["Si", 0.25, 0.0, 0.1689], ["Si", 0.0, 0.75, 0.1689], ["Si", 0.25, 0.5, 0.1689], ["Si", 0.5, 0.25, 0.1689], ["Si", 0.75, 0.0, 0.1689], ["Si", 0.5, 0.75, 0.1689], ["Si", 0.75, 0.5, 0.1689], ["Si", 0.125, 0.125, 0.1267], ["Si", 0.375, 0.375, 0.1267], ["Si", 0.125, 0.625, 0.1267], ["Si", 0.375, 0.875, 0.1267], ["Si", 0.625, 0.125, 0.1267], ["Si", 0.875, 0.375, 0.1267], ["Si", 0.625, 0.625, 0.1267], ["Si", 0.875, 0.875, 0.1267], ["Si", 0.0001, 0.9983, 0.0833], ["Si", 0.2557, 0.25, 0.0847], ["Si", 0.9992, 0.5012, 0.0838], ["Si", 0.2511, 0.7507, 0.0835], ["Si", 0.4997, 0.9991, 0.0846], ["Si", 0.7507, 0.2528, 0.0824], ["Si", 0.5007, 0.4942, 0.0824], ["Si", 0.7535, 0.751, 0.0867], ["Si", 0.1346, 0.3788, 0.0434], ["Si", 0.3778, 0.1243, 0.0415], ["Si", 0.129, 0.8773, 0.0402], ["Si", 0.3753, 0.6227, 0.0413], ["Si", 0.6298, 0.3771, 0.0365], ["Si", 0.8778, 0.1263, 0.0406], ["Si", 0.6343, 0.8769, 0.0455], ["Si", 0.8763, 0.6353, 0.0429], ["Si", 0.0301, 0.2356, 0.0032], ["Si", 0.2315, 0.0255, 0.9986], ["Si", 0.0168, 0.7394, 0.9978], ["Si", 0.224, 0.5273, 0.9974], ["Si", 0.5251, 0.2188, 0.9983], ["Si", 0.7363, 0.0131, 0.9993], ["Si", 0.5265, 0.7348, 0.0062], ["Si", 0.7362, 0.5379, 0.9984], ["O", 0.1127, 0.1001, 0.8351], ["O", 0.8865, 0.6961, 0.6725], ["O", 0.0064, 0.5022, 0.6448], ["O", 0.9603, 0.0561, 0.6929], ["Si", 0.6188, 0.4321, 0.8779], ["O", 0.3959, 0.9089, 0.5412], ["Zr", 0.0712, 0.0131, 0.5068], ["O", 0.6724, 0.3419, 0.9154], ["O", 0.1927, 0.1114, 0.6724], ["O", 0.1032, 0.6162, 0.989], ["Si", 0.3131, 0.0254, 0.6693], ["O", 0.6534, 0.3222, 0.7627], ["O", 0.1853, 0.6336, 0.8035], ["O", 0.5713, 0.5617, 0.6042], ["Si", 0.8573, 0.4048, 0.8332], ["Zr", 0.3742, 0.8604, 0.9193], ["Zr", 0.1972, 0.2155, 0.7949], ["O", 0.9151, 0.7383, 0.7813], ["Si", 0.3286, 0.373, 0.6145], ["O", 0.6479, 0.8121, 0.6608], ["O", 0.7865, 0.9529, 0.9569], ["O", 0.6319, 0.1168, 0.9885], ["Si", 0.8176, 0.0456, 0.7065], ["O", 0.6085, 0.7029, 0.8238], ["O", 0.2589, 0.721, 0.914], ["Si", 0.6472, 0.3061, 0.5458], ["O", 0.5977, 0.6389, 0.7467], ["Si", 0.2242, 0.5806, 0.907], ["O", 0.7124, 0.437, 0.839], ["O", 0.8211, 0.3013, 0.4517], ["O", 0.3069, 0.7951, 0.4679], ["O", 0.2925, 0.6448, 0.7103], ["Si", 0.6675, 0.0598, 0.8523], ["O", 0.2462, 0.0162, 0.4923], ["O", 0.59, 0.5704, 0.8915], ["O", 0.4209, 0.5616, 0.7976], ["O", 0.417, 0.2627, 0.6244], ["O", 0.0136, 0.276, 0.6726], ["O", 0.3483, 0.126, 0.7893], ["O", 0.4448, 0.0862, 0.6794], ["O", 0.7486, 0.7077, 0.4852], ["Si", 0.0945, 0.3909, 0.6572], ["Zr", 0.5914, 0.4427, 0.7244], ["O", 0.0219, 0.7206, 0.6065], ["O", 0.8174, 0.5158, 0.9562], ["Zr", 0.9563, 0.4488, 0.9256], ["O", 0.476, 0.9703, 0.4675], ["O", 0.243, 0.7088, 0.5741], ["O", 0.1067, 0.189, 0.7435], ["O", 0.6241, 0.331, 0.6742], ["Si", 0.7573, 0.2305, 0.781], ["O", 0.1095, 0.1257, 0.4321], ["Si", 0.4152, 0.9253, 0.5899], ["O", 0.2812, 0.9816, 0.9546], ["O", 0.4141, 0.4356, 0.7183], ["O", 0.7037, 0.5439, 0.6842], ["O", 0.4569, 0.815, 0.9728], ["Zr", 0.6857, 0.6376, 0.5397], ["Zr", 0.3996, 0.9659, 0.8133], ["O", 0.068, 0.8221, 0.7275], ["O", 0.0755, 0.5728, 0.8942], ["O", 0.0118, 0.1762, 0.5186], ["O", 0.7859, 0.9903, 0.8702], ["O", 0.8214, 0.5757, 0.6028], ["Zr", 0.8664, 0.8715, 0.9084], ["Si", 0.3092, 0.5086, 0.6933], ["Si", 0.5116, 0.6779, 0.7873], ["Si", 0.6276, 0.707, 0.8744], ["O", 0.0809, 0.8878, 0.5513], ["O", 0.3441, 0.9643, 0.8686], ["O", 0.9951, 0.4812, 0.4711], ["Si", 0.9359, 0.6263, 0.631], ["O", 0.6523, 0.2885, 0.5971], ["O", 0.183, 0.3469, 0.6193], ["O", 0.5069, 0.6416, 0.5308], ["O", 0.5788, 0.9814, 0.8223], ["O", 0.1993, 0.8957, 0.7985], ["Si", 0.3565, 0.9199, 0.4918], ["O", 0.2793, 0.2613, 0.4667], ["O", 0.6259, 0.635, 0.987], ["O", 0.2508, 0.4931, 0.9479], ["O", 0.6959, 0.7896, 0.5775], ["O", 0.5142, 0.29, 0.5261], ["O", 0.9279, 0.5313, 0.8245], ["Si", 0.6113, 0.8404, 0.6135], ["Si", 0.1011, 0.7469, 0.5648], ["Si", 0.9495, 0.859, 0.7542], ["O", 0.7191, 0.0702, 0.6709], ["O", 0.4218, 0.796, 0.7775], ["O", 0.7084, 0.4461, 0.5388], ["Zr", 0.6927, 0.4564, 0.6259], ["O", 0.6326, 0.1331, 0.4369], ["Zr", 0.4005, 0.6173, 0.5795], ["O", 0.9699, 0.9533, 0.4595], ["O", 0.5857, 0.115, 0.8913], ["O", 0.2987, 0.5277, 0.8675], ["O", 0.1251, 0.1283, 0.9891], ["Zr", 0.2428, 0.7937, 0.7418], ["O", 0.3129, 0.9826, 0.6193], ["O", 0.7922, 0.1306, 0.7464], ["O", 0.4648, 0.7889, 0.6076], ["O", 0.4971, 0.342, 0.8723], ["O", 0.9738, 0.9716, 0.7857], ["O", 0.9738, 0.7879, 0.9527], ["O", 0.3501, 0.5038, 0.6429], ["O", 0.3569, 0.4345, 0.5693], ["O", 0.2366, 0.3927, 0.8035], ["Zr", 0.5723, 0.171, 0.6464], ["O", 0.3007, 0.9113, 0.7011], ["Zr", 0.0222, 0.677, 0.8292], ["O", 0.9976, 0.3134, 0.9614], ["Si", 0.2867, 0.5249, 0.8174], ["O", 0.618, 0.612, 0.4293], ["O", 0.0227, 0.8612, 0.8571], ["O", 0.8767, 0.3149, 0.7935], ["Si", 0.0703, 0.1563, 0.6965], ["O", 0.7739, 0.7307, 0.8854], ["O", 0.8225, 0.896, 0.7258], ["O", 0.472, 0.2473, 0.9513], ["O", 0.9131, 0.355, 0.8764], ["O", 0.1818, 0.4328, 0.6957], ["Si", 0.0798, 0.9615, 0.822], ["Si", 0.0714, 0.5174, 0.5152], ["O", 0.2136, 0.4883, 0.5083], ["Zr", 0.896, 0.3096, 0.5088], ["O", 0.1373, 0.6364, 0.4358], ["Si", 0.5524, 0.249, 0.9089], ["O", 0.0484, 0.66, 0.5275], ["O", 0.7536, 0.2155, 0.5303], ["O", 0.5549, 0.984, 0.6038], ["O", 0.5371, 0.8064, 0.8931], ["Zr", 0.7352, 0.7201, 0.7029], ["O", 0.4506, 0.4631, 0.4589], ["Zr", 0.3637, 0.379, 0.5026], ["O", 0.993, 0.4281, 0.545], ["O", 0.7132, 0.1749, 0.8244]]}, "structure_after_r2scan": {"lattice_angstrom": [[10.88, 0.0, 0.0], [0.0, 10.88, 0.0], [0.0, 0.0, 32.2]], "sites_fractional": [["Si", 0.0098, 0.0144, 0.4141], ["Si", 0.2199, 0.2181, 0.4219], ["Si", 0.0339, 0.5273, 0.4224], ["Si", 0.2405, 0.736, 0.4235], ["Si", 0.5288, 0.0249, 0.4238], ["Si", 0.732, 0.229, 0.4177], ["Si", 0.5102, 0.5125, 0.4169], ["Si", 0.7243, 0.7091, 0.4338], ["Si", 0.1278, 0.3744, 0.3814], ["Si", 0.3752, 0.1207, 0.3822], ["Si", 0.1309, 0.8731, 0.3794], ["Si", 0.3737, 0.6291, 0.3787], ["Si", 0.6218, 0.3708, 0.3781], ["Si", 0.8678, 0.1218, 0.3753], ["Si", 0.6323, 0.8687, 0.3874], ["Si", 0.8744, 0.6247, 0.3859], ["Si", 0.9995, 0.2526, 0.3376], ["Si", 0.2534, 0.999, 0.3375], ["Si", 0.9971, 0.7486, 0.3395], ["Si", 0.2503, 0.4992, 0.3377], ["Si", 0.4949, 0.2474, 0.3375], ["Si", 0.7448, 0.9903, 0.3376], ["Si", 0.5039, 0.755, 0.3393], ["Si", 0.7525, 0.5004, 0.3392], ["Si", 0.125, 0.125, 0.2956], ["Si", 0.375, 0.375, 0.2956], ["Si", 0.125, 0.625, 0.2956], ["Si", 0.375, 0.875, 0.2956], ["Si", 0.625, 0.125, 0.2956], ["Si", 0.875, 0.375, 0.2956], ["Si", 0.625, 0.625, 0.2956], ["Si", 0.875, 0.875, 0.2956], ["Si", 0.0, 0.0, 0.2534], ["Si", 0.25, 0.25, 0.2534], ["Si", 0.0, 0.5, 0.2534], ["Si", 0.25, 0.75, 0.2534], ["Si", 0.5, 0.0, 0.2534], ["Si", 0.75, 0.25, 0.2534], ["Si", 0.5, 0.5, 0.2534], ["Si", 0.75, 0.75, 0.2534], ["Si", 0.125, 0.375, 0.2112], ["Si", 0.375, 0.125, 0.2112], ["Si", 0.125, 0.875, 0.2112], ["Si", 0.375, 0.625, 0.2112], ["Si", 0.625, 0.375, 0.2112], ["Si", 0.875, 0.125, 0.2112], ["Si", 0.625, 0.875, 0.2112], ["Si", 0.875, 0.625, 0.2112], ["Si", 0.0, 0.25, 0.1689], ["Si", 0.25, 0.0, 0.1689], ["Si", 0.0, 0.75, 0.1689], ["Si", 0.25, 0.5, 0.1689], ["Si", 0.5, 0.25, 0.1689], ["Si", 0.75, 0.0, 0.1689], ["Si", 0.5, 0.75, 0.1689], ["Si", 0.75, 0.5, 0.1689], ["Si", 0.125, 0.125, 0.1267], ["Si", 0.375, 0.375, 0.1267], ["Si", 0.125, 0.625, 0.1267], ["Si", 0.375, 0.875, 0.1267], ["Si", 0.625, 0.125, 0.1267], ["Si", 0.875, 0.375, 0.1267], ["Si", 0.625, 0.625, 0.1267], ["Si", 0.875, 0.875, 0.1267], ["Si", 0.9986, 0.998, 0.0832], ["Si", 0.2538, 0.2516, 0.0851], ["Si", 0.9979, 0.5028, 0.0842], ["Si", 0.2486, 0.7505, 0.0828], ["Si", 0.4978, 0.0003, 0.0851], ["Si", 0.7493, 0.2528, 0.0827], ["Si", 0.4964, 0.4967, 0.0817], ["Si", 0.7503, 0.7534, 0.0872], ["Si", 0.1291, 0.377, 0.0436], ["Si", 0.373, 0.1239, 0.0422], ["Si", 0.1238, 0.8747, 0.0392], ["Si", 0.3677, 0.6226, 0.0383], ["Si", 0.6265, 0.3767, 0.0371], ["Si", 0.873, 0.124, 0.0407], ["Si", 0.6288, 0.8761, 0.0458], ["Si", 0.871, 0.635, 0.044], ["Si", 0.0248, 0.2328, 0.0042], ["Si", 0.2273, 0.0255, 0.9995], ["Si", 0.0042, 0.7387, 0.9976], ["Si", 0.2087, 0.5248, 0.996], ["Si", 0.5195, 0.2199, 0.0], ["Si", 0.7283, 0.0137, 1.0], ["Si", 0.5241, 0.7347, 0.0055], ["Si", 0.7323, 0.5368, 0.9999], ["O", 0.0968, 0.1044, 0.8347], ["O", 0.8712, 0.7024, 0.6705], ["O", 0.9773, 0.4984, 0.6442], ["O", 0.9352, 0.0598, 0.695], ["Si", 0.6143, 0.4353, 0.8806], ["O", 0.3844, 0.9093, 0.54], ["Zr", 0.065, 0.0078, 0.5047], ["O", 0.6632, 0.342, 0.9178], ["O", 0.167, 0.1035, 0.6708], ["O", 0.0827, 0.6088, 0.9862], ["Si", 0.2896, 0.0204, 0.6682], ["O", 0.6544, 0.3384, 0.7631], ["O", 0.1716, 0.6404, 0.8023], ["O", 0.5464, 0.5625, 0.6111], ["Si", 0.857, 0.406, 0.837], ["Zr", 0.3733, 0.8648, 0.9197], ["Zr", 0.1793, 0.2198, 0.7942], ["O", 0.8949, 0.741, 0.7835], ["Si", 0.3081, 0.3757, 0.6142], ["O", 0.6324, 0.8162, 0.6599], ["O", 0.7746, 0.9544, 0.9566], ["O", 0.6242, 0.1172, 0.9885], ["Si", 0.794, 0.0483, 0.7101], ["O", 0.5968, 0.6994, 0.8216], ["O", 0.2626, 0.7201, 0.9179], ["Si", 0.6353, 0.306, 0.5472], ["O", 0.5784, 0.6433, 0.7442], ["Si", 0.214, 0.5878, 0.9055], ["O", 0.7126, 0.4397, 0.843], ["O", 0.8172, 0.2972, 0.4517], ["O", 0.3047, 0.7899, 0.4671], ["O", 0.2709, 0.6427, 0.711], ["Si", 0.6471, 0.064, 0.8535], ["O", 0.2388, 0.0106, 0.4889], ["O", 0.5834, 0.5754, 0.8918], ["O", 0.4058, 0.5636, 0.7955], ["O", 0.3927, 0.2638, 0.6263], ["O", 0.9948, 0.2742, 0.6711], ["O", 0.3294, 0.1294, 0.7889], ["O", 0.4195, 0.0843, 0.6788], ["O", 0.7479, 0.7105, 0.4852], ["Si", 0.0726, 0.3914, 0.6558], ["Zr", 0.5765, 0.4461, 0.7233], ["O", 0.0127, 0.7145, 0.6053], ["O", 0.8146, 0.516, 0.9574], ["Zr", 0.9652, 0.4607, 0.9316], ["O", 0.4728, 0.968, 0.4672], ["O", 0.2334, 0.7103, 0.5732], ["O", 0.0915, 0.1906, 0.7421], ["O", 0.6046, 0.3339, 0.6737], ["Si", 0.7431, 0.2361, 0.7845], ["O", 0.102, 0.1258, 0.4319], ["Si", 0.3975, 0.9246, 0.589], ["O", 0.2809, 0.9827, 0.9556], ["O", 0.3972, 0.4358, 0.7169], ["O", 0.6932, 0.5438, 0.6838], ["O", 0.4685, 0.8187, 0.9699], ["Zr", 0.6831, 0.6444, 0.5393], ["Zr", 0.3826, 0.9683, 0.813], ["O", 0.0458, 0.8214, 0.7286], ["O", 0.0668, 0.5922, 0.8912], ["O", 0.009, 0.1709, 0.5189], ["O", 0.7684, 0.9961, 0.8702], ["O", 0.8008, 0.587, 0.601], ["Zr", 0.8543, 0.8769, 0.908], ["Si", 0.2889, 0.5076, 0.693], ["Si", 0.4961, 0.6804, 0.7858], ["Si", 0.6202, 0.7093, 0.872], ["O", 0.0709, 0.8861, 0.5505], ["O", 0.3257, 0.9614, 0.8677], ["O", 0.9932, 0.4771, 0.4696], ["Si", 0.9181, 0.6285, 0.6295], ["O", 0.6318, 0.2813, 0.5981], ["O", 0.161, 0.3519, 0.6173], ["O", 0.5033, 0.6412, 0.5322], ["O", 0.5607, 0.9853, 0.8227], ["O", 0.1825, 0.9008, 0.7975], ["Si", 0.3512, 0.9168, 0.4899], ["O", 0.2687, 0.259, 0.4676], ["O", 0.6232, 0.6336, 0.9871], ["O", 0.2229, 0.4883, 0.9447], ["O", 0.6797, 0.7963, 0.5765], ["O", 0.5056, 0.2866, 0.5255], ["O", 0.9268, 0.5261, 0.8203], ["Si", 0.5945, 0.844, 0.6129], ["Si", 0.0913, 0.745, 0.5636], ["Si", 0.9284, 0.86, 0.7561], ["O", 0.693, 0.0745, 0.6753], ["O", 0.4047, 0.7981, 0.7775], ["O", 0.6842, 0.4516, 0.5473], ["Zr", 0.6755, 0.4567, 0.6241], ["O", 0.6304, 0.1303, 0.437], ["Zr", 0.3898, 0.6161, 0.5787], ["O", 0.9629, 0.9508, 0.4577], ["O", 0.5653, 0.1168, 0.893], ["O", 0.2879, 0.5353, 0.8658], ["O", 0.1216, 0.1284, 0.9887], ["Zr", 0.2211, 0.7921, 0.7423], ["O", 0.2927, 0.9783, 0.6182], ["O", 0.7706, 0.1309, 0.7506], ["O", 0.4495, 0.7896, 0.6069], ["O", 0.4903, 0.3483, 0.8741], ["O", 0.9567, 0.9751, 0.786], ["O", 0.959, 0.7877, 0.9525], ["O", 0.3252, 0.5058, 0.6425], ["O", 0.3468, 0.4327, 0.5693], ["O", 0.2214, 0.3978, 0.8023], ["Zr", 0.549, 0.1728, 0.6476], ["O", 0.2782, 0.9061, 0.6999], ["Zr", 0.0075, 0.6781, 0.8304], ["O", 0.9874, 0.3128, 0.9633], ["Si", 0.2717, 0.5303, 0.8158], ["O", 0.6146, 0.6076, 0.4332], ["O", 0.0102, 0.8657, 0.8569], ["O", 0.8696, 0.3031, 0.8004], ["Si", 0.0492, 0.1553, 0.6958], ["O", 0.7671, 0.7346, 0.8818], ["O", 0.8011, 0.8975, 0.7277], ["O", 0.4615, 0.2523, 0.9536], ["O", 0.9189, 0.3721, 0.8808], ["O", 0.16, 0.4331, 0.6943], ["Si", 0.0641, 0.9655, 0.8218], ["Si", 0.0648, 0.5172, 0.5139], ["O", 0.2083, 0.4906, 0.509], ["Zr", 0.8967, 0.3041, 0.5076], ["O", 0.1345, 0.6342, 0.4356], ["Si", 0.5403, 0.253, 0.911], ["O", 0.0391, 0.6596, 0.5259], ["O", 0.7498, 0.2259, 0.5317], ["O", 0.5355, 0.9866, 0.6038], ["O", 0.5311, 0.8126, 0.8891], ["Zr", 0.7197, 0.7212, 0.7014], ["O", 0.4429, 0.4591, 0.4581], ["Zr", 0.3558, 0.377, 0.5019], ["O", 0.9844, 0.429, 0.5438], ["O", 0.6826, 0.1841, 0.8261]]}, "definitions": "The barrier for holes is the channel's valence edge less the insulator's, and that for electrons is the insulator's conduction edge less the channel's. By our own rule, the glass's valence edge passes over one filled level for every 20 anions, which in oxides usually puts it 0.2 to 0.7 eV under the highest, and with nitrogen can put it further. Its conduction edge passes over up to as many empty levels that are spread over fewer than ten atoms.", "run_times": ["r²SCAN and HSE06 on the channel's crystal in our DFT code (8 atoms): 26 s on 16 vCPUs (Intel Xeon).", "melt, quench and vibrations of the glass with PET-MAD, 6 runs (105 atoms): 914 to 1,838 s each on 4 vCPUs (AMD EPYC, Intel Xeon).", "r²SCAN relaxation of the glass in our DFT code, 6 runs (105 atoms): 167 to 313 s each on 16 vCPUs (AMD EPYC).", "levels of the glass in our DFT code, once with HSE06 and twice with dielectric-dependent PBE0, 6 runs (105 atoms): 193 to 270 s each on 16 vCPUs (AMD EPYC).", "melt and quench of the insulator on the channel with PET-MAD, 10 runs (224 atoms): 1,053 to 1,274 s each on 16 vCPUs (AMD EPYC).", "r²SCAN relaxation of the stack in our DFT code, 10 runs (224 atoms): 107 to 397 s each on 16 vCPUs (AMD EPYC, Intel Xeon)."]}